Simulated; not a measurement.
{"material": "amorphous Be₀.₆Zr₀.₄O₁.₄ on 4H-SiC", "family": "amorphous insulators on GaN and silicon carbide", "design": {"channel": "4H-SiC", "host": "Be", "guest": "Zr", "share": 0.4, "nitrogen": 0}, "what": "one cell of amorphous Be₀.₆Zr₀.₄O₁.₄", "formula": "Be30Zr20O70", "method": "Quenched from the melt with the learned potential PET-MAD, which also gave the vibrations, and relaxed with its cell in r²SCAN (our DFT code). The gap with vibrations is from one snapshot, so its difference from the gap at rest is noisy. A gap is at Γ. It passes over one filled level for every 20 anions, and up to as many empty ones that are spread over fewer than ten atoms. The optical permittivity is from r²SCAN in VASP.", "check_against_measurements": {"summary": "Barriers for holes were compared with 18 photoemission values from three groups, mostly of simple oxides on GaN. A change of insulator within one group's values was 0.63 eV off, against 1.03 eV for predicting no change, but among the metal oxides alone it was hardly better than predicting no change. Barriers for electrons failed the same check (1.6 eV off, no better than no change), and oxynitrides, the interface's own dipole and the other properties are unchecked.", "properties": {"barrier for holes": {"bar": "missed, with an error in a change of 0.63 eV, where 0.5 was allowed and predicting no change gives 1.03", "least_change_taken_as_resolved": "0.65 eV"}}, "failed": {"barrier for electrons": "an error in a change of 1.63 eV, against a bar of 0.50 and 1.60 for predicting no change"}}, "known_limit": "Against 12 measured cases on GaN and SiC, ten of this method's conduction edges were within about 0.8 eV, as often high as low. MgO's was about 3 eV too low, and that of an oxide of Al and Ti 1.5 eV too high. So a change in the barrier for electrons between insulators was no better than predicting none.", "caveats": ["By our own rule, a cell is partly crystallised if its cations' strongest Bragg peak is over half a perfect crystal's. Glassy ones have 0.15 to 0.4 of it, and some lie between.", "The hybrid's gaps of these glasses can miss those of real films by about 2 eV either way. Silica's is 9.9 eV against a measured 8.9 (Afanas'ev and Stesmans, 2000), and MgO's barriers on GaN are 2.3 eV for holes and 0.1 for electrons, against a measured 1.2 and 2.8 (Supardan and colleagues, 2019)."], "quench_ps": 14.4, "partly_crystallised": false, "density_g_cm3": 4.202, "optical_permittivity_zz": 3.826, "gap_ev": {"r2scan": 4.519, "hse06": 5.639, "dielectric_dependent_pbe0": 6.522, "dielectric_dependent_pbe0_with_vibrations": 6.532}, "cations": {"Be": {"anions_around": 3.633, "median_bond_angstrom": 1.614}, "Zr": {"anions_around": 6.5, "median_bond_angstrom": 2.125}}, "largest_force_left_ev_angstrom": 0.031, "structure_from_learned_potential": {"lattice_angstrom": [[10.836, 0.0, 0.0], [0.0, 10.836, 0.0], [0.0, 0.0, 10.836]], "sites_fractional": [["O", 0.1017, 0.5146, 0.1253], ["O", 0.383, 0.1363, 0.4456], ["Zr", 0.7899, 0.5602, 0.2668], ["O", 0.7203, 0.315, 0.5019], ["O", 0.4559, 0.7228, 0.8073], ["Be", 0.7913, 0.82, 0.1792], ["Be", 0.3079, 0.1916, 0.8958], ["O", 0.0148, 0.7174, 0.5857], ["O", 0.4083, 0.3994, 0.3865], ["Zr", 0.9321, 0.0615, 0.4203], ["O", 0.5523, 0.979, 0.3164], ["O", 0.6713, 0.1379, 0.9659], ["Be", 0.5848, 0.7094, 0.1065], ["O", 0.0103, 0.2837, 0.1959], ["Be", 0.5259, 0.0949, 0.965], ["O", 0.26, 0.0905, 0.9974], ["Be", 0.8033, 0.2955, 0.386], ["O", 0.8559, 0.5751, 0.086], ["O", 0.5485, 0.8868, 0.5555], ["Be", 0.4111, 0.3638, 0.9038], ["Be", 0.0143, 0.3427, 0.3388], ["Zr", 0.0971, 0.1427, 0.0996], ["Be", 0.341, 0.0936, 0.124], ["Be", 0.5254, 0.1956, 0.7397], ["Be", 0.807, 0.687, 0.9893], ["O", 0.9471, 0.6544, 0.3427], ["O", 0.0125, 0.233, 0.6818], ["O", 0.6336, 0.4594, 0.2096], ["Be", 0.3916, 0.5371, 0.045], ["O", 0.1553, 0.5036, 0.6843], ["Zr", 0.4876, 0.5567, 0.3126], ["O", 0.6777, 0.2111, 0.7324], ["O", 0.1787, 0.7461, 0.8235], ["Zr", 0.1501, 0.8564, 0.5822], ["O", 0.6562, 0.554, 0.4328], ["Be", 0.729, 0.4538, 0.563], ["Zr", 0.6448, 0.731, 0.5127], ["O", 0.8514, 0.0953, 0.5886], ["O", 0.2178, 0.1393, 0.7875], ["O", 0.2709, 0.8752, 0.4276], ["Be", 0.9184, 0.1359, 0.7124], ["Be", 0.9352, 0.7561, 0.4595], ["Zr", 0.6083, 0.3173, 0.0797], ["Be", 0.917, 0.9501, 0.0995], ["O", 0.8505, 0.5121, 0.6186], ["Zr", 0.3107, 0.616, 0.7472], ["O", 0.0354, 0.9334, 0.7443], ["O", 0.1513, 0.063, 0.5322], ["O", 0.8939, 0.8989, 0.2362], ["O", 0.6956, 0.722, 0.219], ["Be", 0.2405, 0.8556, 0.1489], ["O", 0.5158, 0.8351, 0.1236], ["Zr", 0.9667, 0.4189, 0.0447], ["Be", 0.8169, 0.1615, 0.9907], ["Zr", 0.5318, 0.2574, 0.4393], ["O", 0.445, 0.4723, 0.806], ["O", 0.297, 0.59, 0.9534], ["O", 0.6571, 0.6712, 0.9799], ["O", 0.4614, 0.215, 0.8783], ["O", 0.6341, 0.4491, 0.6773], ["Be", 0.4828, 0.4249, 0.6679], ["Be", 0.6781, 0.3507, 0.7779], ["O", 0.4592, 0.6152, 0.1434], ["Zr", 0.2463, 0.0477, 0.3497], ["O", 0.2716, 0.3338, 0.8938], ["O", 0.0724, 0.0325, 0.2686], ["O", 0.4059, 0.5262, 0.5947], ["O", 0.8071, 0.2979, 0.0787], ["O", 0.4768, 0.9611, 0.9171], ["O", 0.4834, 0.121, 0.1034], ["Zr", 0.9687, 0.5952, 0.7167], ["O", 0.5894, 0.2275, 0.2654], ["O", 0.2839, 0.8347, 0.0121], ["O", 0.4503, 0.406, 0.0383], ["Be", 0.8722, 0.2102, 0.1859], ["Be", 0.7206, 0.1003, 0.8283], ["O", 0.0189, 0.2279, 0.4342], ["O", 0.3212, 0.9592, 0.2005], ["Be", 0.4312, 0.8771, 0.0217], ["O", 0.2166, 0.2902, 0.5862], ["O", 0.2874, 0.9342, 0.6985], ["O", 0.1138, 0.4461, 0.3814], ["O", 0.8215, 0.1687, 0.3175], ["Zr", 0.5386, 0.8887, 0.7487], ["Be", 0.334, 0.7427, 0.4416], ["Be", 0.0327, 0.8822, 0.2814], ["O", 0.0378, 0.9552, 0.9909], ["Zr", 0.1153, 0.6092, 0.2748], ["Be", 0.5037, 0.8549, 0.2648], ["Be", 0.2385, 0.7138, 0.95], ["Be", 0.0908, 0.2142, 0.5583], ["O", 0.289, 0.614, 0.3635], ["O", 0.7113, 0.9505, 0.7959], ["O", 0.2525, 0.1784, 0.2084], ["Zr", 0.8872, 0.8995, 0.8566], ["Be", 0.551, 0.0933, 0.2283], ["O", 0.4835, 0.064, 0.7005], ["O", 0.049, 0.2618, 0.9613], ["Be", 0.571, 0.9904, 0.4591], ["O", 0.7977, 0.7989, 0.4723], ["O", 0.6267, 0.1098, 0.503], ["O", 0.4626, 0.2825, 0.6335], ["O", 0.1315, 0.792, 0.2128], ["O", 0.8253, 0.8416, 0.0347], ["Be", 0.7241, 0.1749, 0.5861], ["Zr", 0.6018, 0.5871, 0.8263], ["O", 0.6558, 0.7131, 0.6962], ["O", 0.8943, 0.0945, 0.0955], ["O", 0.8672, 0.1091, 0.8473], ["Zr", 0.2573, 0.4544, 0.5002], ["O", 0.2765, 0.713, 0.5822], ["O", 0.6684, 0.4101, 0.9048], ["Zr", 0.1202, 0.3344, 0.793], ["Zr", 0.3205, 0.1192, 0.63], ["Zr", 0.1909, 0.9517, 0.8634], ["O", 0.0179, 0.8801, 0.4319], ["O", 0.8734, 0.4059, 0.3322], ["O", 0.9945, 0.4663, 0.8626], ["O", 0.4838, 0.7416, 0.3747], ["O", 0.8774, 0.7071, 0.8482]]}, "structure_after_r2scan": {"lattice_angstrom": [[10.926, -0.044, 0.103], [-0.044, 10.811, 0.144], [0.103, 0.144, 10.758]], "sites_fractional": [["O", 0.0961, 0.5218, 0.1275], ["O", 0.3878, 0.1309, 0.4422], ["Zr", 0.79, 0.5594, 0.2683], ["O", 0.7182, 0.3167, 0.4983], ["O", 0.4562, 0.7222, 0.8039], ["Be", 0.7916, 0.8206, 0.1789], ["Be", 0.3083, 0.1899, 0.8938], ["O", 0.0166, 0.7142, 0.585], ["O", 0.4106, 0.4008, 0.387], ["Zr", 0.928, 0.0585, 0.4214], ["O", 0.5562, 0.977, 0.3155], ["O", 0.6714, 0.1393, 0.9677], ["Be", 0.585, 0.71, 0.1057], ["O", 0.0114, 0.2831, 0.1942], ["Be", 0.5253, 0.0972, 0.9657], ["O", 0.2599, 0.0881, 0.9973], ["Be", 0.8034, 0.2949, 0.3839], ["O", 0.8536, 0.5748, 0.0842], ["O", 0.5473, 0.8865, 0.5564], ["Be", 0.4113, 0.362, 0.9044], ["Be", 0.0165, 0.3405, 0.3379], ["Zr", 0.0984, 0.1428, 0.0989], ["Be", 0.3396, 0.0947, 0.1229], ["Be", 0.5233, 0.1949, 0.7379], ["Be", 0.8045, 0.6851, 0.9876], ["O", 0.943, 0.6551, 0.3464], ["O", 0.0155, 0.2326, 0.68], ["O", 0.6349, 0.4582, 0.2145], ["Be", 0.3931, 0.5335, 0.0487], ["O", 0.1581, 0.5007, 0.6835], ["Zr", 0.4896, 0.5585, 0.3163], ["O", 0.6752, 0.2114, 0.7314], ["O", 0.1809, 0.7443, 0.8294], ["Zr", 0.15, 0.8557, 0.5838], ["O", 0.661, 0.5573, 0.4353], ["Be", 0.7263, 0.4564, 0.5589], ["Zr", 0.6471, 0.7358, 0.5117], ["O", 0.8486, 0.0983, 0.5904], ["O", 0.218, 0.1395, 0.7873], ["O", 0.2698, 0.8757, 0.4272], ["Be", 0.915, 0.1414, 0.7109], ["Be", 0.9346, 0.7579, 0.4617], ["Zr", 0.6111, 0.3187, 0.0814], ["Be", 0.919, 0.951, 0.0966], ["O", 0.848, 0.5081, 0.6196], ["Zr", 0.3118, 0.6144, 0.7494], ["O", 0.0361, 0.9298, 0.7443], ["O", 0.1535, 0.0625, 0.5324], ["O", 0.8949, 0.8966, 0.2345], ["O", 0.6947, 0.7219, 0.2204], ["Be", 0.2412, 0.8568, 0.1519], ["O", 0.5151, 0.8337, 0.1258], ["Zr", 0.9674, 0.4212, 0.0463], ["Be", 0.8168, 0.1627, 0.9906], ["Zr", 0.5318, 0.2577, 0.4369], ["O", 0.4455, 0.4719, 0.8052], ["O", 0.3002, 0.5873, 0.9579], ["O", 0.6559, 0.6716, 0.9789], ["O", 0.4606, 0.214, 0.8768], ["O", 0.6305, 0.4504, 0.6737], ["Be", 0.4823, 0.4264, 0.6656], ["Be", 0.6767, 0.3515, 0.774], ["O", 0.4613, 0.6117, 0.1446], ["Zr", 0.2443, 0.0504, 0.3496], ["O", 0.2726, 0.3322, 0.8931], ["O", 0.0714, 0.0336, 0.268], ["O", 0.4048, 0.527, 0.5924], ["O", 0.8082, 0.2985, 0.0781], ["O", 0.479, 0.9625, 0.919], ["O", 0.4814, 0.1219, 0.1041], ["Zr", 0.9638, 0.591, 0.717], ["O", 0.5912, 0.2246, 0.2629], ["O", 0.2858, 0.8326, 0.0154], ["O", 0.4537, 0.4045, 0.0376], ["Be", 0.8736, 0.2094, 0.1843], ["Be", 0.7201, 0.1012, 0.8295], ["O", 0.0194, 0.2235, 0.4328], ["O", 0.3193, 0.9618, 0.2], ["Be", 0.4302, 0.8787, 0.0261], ["O", 0.2188, 0.287, 0.5786], ["O", 0.2848, 0.9341, 0.6993], ["O", 0.1135, 0.444, 0.3821], ["O", 0.822, 0.1684, 0.3177], ["Zr", 0.5403, 0.8902, 0.7511], ["Be", 0.3324, 0.7431, 0.4423], ["Be", 0.0318, 0.8839, 0.2813], ["O", 0.0373, 0.9553, 0.9914], ["Zr", 0.1119, 0.6109, 0.2786], ["Be", 0.5082, 0.8527, 0.2673], ["Be", 0.2421, 0.7111, 0.9547], ["Be", 0.0932, 0.2108, 0.5553], ["O", 0.286, 0.6166, 0.3655], ["O", 0.7112, 0.9522, 0.7957], ["O", 0.2522, 0.1817, 0.2061], ["Zr", 0.8851, 0.8991, 0.8542], ["Be", 0.551, 0.0917, 0.2263], ["O", 0.4816, 0.0636, 0.6992], ["O", 0.0471, 0.2621, 0.9606], ["Be", 0.568, 0.9926, 0.4587], ["O", 0.8003, 0.8091, 0.4766], ["O", 0.6263, 0.11, 0.5026], ["O", 0.4619, 0.2833, 0.6312], ["O", 0.1303, 0.7948, 0.2158], ["O", 0.8245, 0.8425, 0.0333], ["Be", 0.7214, 0.1756, 0.585], ["Zr", 0.6018, 0.5858, 0.8262], ["O", 0.6589, 0.7123, 0.6948], ["O", 0.8953, 0.0953, 0.0948], ["O", 0.8652, 0.1112, 0.8471], ["Zr", 0.2552, 0.4575, 0.5022], ["O", 0.2761, 0.7139, 0.5854], ["O", 0.6711, 0.4107, 0.9013], ["Zr", 0.1217, 0.3305, 0.793], ["Zr", 0.3205, 0.118, 0.6285], ["Zr", 0.19, 0.9482, 0.8657], ["O", 0.018, 0.882, 0.4333], ["O", 0.8769, 0.4052, 0.3284], ["O", 0.9974, 0.4659, 0.8627], ["O", 0.4832, 0.7417, 0.3772], ["O", 0.8745, 0.7061, 0.8464]]}, "run_times": ["r²SCAN and HSE06 on the channel's crystal in our DFT code (8 atoms): 8 s on 16 vCPUs (Intel Xeon).", "melt, quench and vibrations of the glass with PET-MAD, 6 runs (120 atoms): 2,564 to 3,360 s each on 4 vCPUs (AMD EPYC).", "r²SCAN relaxation of the glass in our DFT code, 6 runs (120 atoms): 174 to 343 s each on 16 vCPUs (AMD EPYC, Intel Xeon).", "levels of the glass in our DFT code, once with HSE06 and twice with dielectric-dependent PBE0, 6 runs (120 atoms): 174 to 747 s each on 16 vCPUs (AMD EPYC, Intel Xeon).", "melt and quench of the insulator on the channel with PET-MAD, 10 runs (288 atoms): 1,456 to 3,113 s each on 16 vCPUs (AMD EPYC).", "r²SCAN relaxation of the stack in our DFT code, 10 runs (384 atoms): 166 to 256 s each on 16 vCPUs (AMD EPYC, Intel Xeon)."]}